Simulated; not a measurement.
{"formula": "Y4N3F", "space_group": "Cmmm", "property": "electric field gradients and quadrupole couplings", "method": {"name": "r²SCAN", "program": "dft", "known_error": "In our tests on 74 crystals, 83 quadrupole couplings of various elements lay typically 10% from the measured ones, and within 25% four times in five, though small ones can be far off."}, "notes": ["The gradients are for atoms at rest. Vzz is the tensor's principal value of largest size. A coupling is the size of eQVzz/h, for the isotope's tabulated quadrupole moment Q (Stone, IAEA, INDC(NDS)-0833, 2021). A site's number counts its element's sites in the structure's order."], "caution": "Some of these results are doubtful; see the notes after them.", "structure": {"cell": {"a": 6.958, "b": 9.768, "c": 3.456}, "sites": [["Y", "4g", 0.2683, 0, 0], ["Y", "4j", 0, 0.2583, 0.5], ["N", "2c", 0.5, 0, 0.5], ["N", "4e", 0.25, 0.25, 0], ["F", "2d", 0, 0, 0.5]], "relaxed_in": "r²SCAN", "starting_structure": "a calculated one from the Alexandria database"}, "values": {"sites": {"Y1": {"Vzz_1e21_V_per_m2": -11.6, "asymmetry": 0.27}, "Y2": {"Vzz_1e21_V_per_m2": 10.7, "asymmetry": 0.02}, "N1": {"Vzz_1e21_V_per_m2": 0.64, "asymmetry": 0.68, "Vzz_axis": "along a", "isotope": "14N", "quadrupole_coupling_size_MHz": 0.317, "highest_NQR_line_MHz": 0.292}, "N2": {"Vzz_1e21_V_per_m2": 1.14, "asymmetry": 0.52, "Vzz_axis": "at 40° to its shortest bond (to Y)", "isotope": "14N", "quadrupole_coupling_size_MHz": 0.563, "highest_NQR_line_MHz": 0.495}, "F": {"Vzz_1e21_V_per_m2": 0.35, "asymmetry": 0.98}}}, "ground_state": {"method": "r²SCAN", "program": "dft", "energy_above_hull_meV_per_atom": 94, "magnetic_order": "none"}, "notes_on_the_results": {"notes": ["By Löwdin's projections, N1's p orbital along the axis of Vzz holds 1.40 electrons, and the two across it 1.41 each on average; N2's p orbital along the axis of Vzz holds 1.41 electrons, and the two across it 1.43 each on average. These counts move charge from anions to cations, so they compare only between sites with like neighbours, and to about 0.03 electron. In our tests an imbalance of under 0.2 electron followed the gradient poorly.", "At Y1, Y2 and F, a coarser mesh of k-points may change the gradient by up to a quarter, or by 0.04 × 10²¹ V/m² where it is small.", "Where the asymmetry is near 1, Vzz's sign and axis say little."]}, "run_times": {"this_property": ["r²SCAN single point with electric field gradients, 2 runs (8 atoms): 8 s (1,458 k-points) and 16 s (3,264 k-points) on 16 vCPUs.", "r²SCAN single point (8 atoms, 686 k-points): 18 s on 4 vCPUs (AMD EPYC).", "Together these used 7.6 vCPU-minutes."]}}